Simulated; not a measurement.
{"formula": "Hf2Pd2Ag2InAl", "space_group": "P-4m2", "property": "orbital make-up of the electronic states", "method": {"name": "r²SCAN, with Löwdin's projections of the states", "program": "our DFT code", "known_error": "In our tests on 61 crystals, our DFT code and VASP agreed within 0.05 eV on a centre and 1 point on a share nine times in ten, but another choice of orbitals often changes a share by 10 to 60% of itself, and typically moves a centre by 0.1 eV, or by 0.3 for an early metal's d and 0.7 for a metal's p."}, "notes": ["Our DFT code projects the states on free atoms' orbitals, made orthogonal by Löwdin's method, and our own script averages over energy, so counts and shares are approximate.", "A shell's centre is the mean energy of the middle 80% of its filled states, over all its element's atoms, and its marks are the means around their 10% and 90% points. Its count includes its share of the bonds, so a formally empty shell has one too.", "Energies are from the Fermi level, and states are counted down to −12 eV, or −17 for Hf 5d, In 5s, In 5p and Al 3p. A shell may have gaps between its marks, so its centre is a mean and needn't be a level. Weight in a distant band can pull a mark far out, and the centre too.", "Densities of states are of both spins, and are converged to about 5%, except beside narrow peaks and in dips. Those at the Fermi level are averaged over about 0.1 eV, so beside a steep edge they take in its tail.", "The rest of the states lies in shells that aren't named, such as most elements' outer s, or in no orbital, as between the atoms. Most metals' empty p shells aren't projected on, so their neighbours' counts and shares take in part of that weight.", "These states are calculated without spin–orbit coupling, which would split Hf 5d and In 5p."], "structure": {"cell": {"a": 4.584, "c": 6.678}, "sites": [["Hf", "1a", 0, 0, 0], ["Hf", "1c", 0.5, 0.5, 0.5], ["Pd", "2g", 0, 0.5, 0.2675], ["Ag", "2g", 0, 0.5, 0.7395], ["In", "1b", 0.5, 0.5, 0], ["Al", "1d", 0, 0, 0.5]], "relaxed_in": "r²SCAN", "starting_structure": "a calculated one from the Open Quantum Materials Database"}, "values": {"filled_shells": {"Hf 5d": {"electrons_per_atom": 3.0, "centre_eV": -2.64, "lower_mark_eV": -6.3, "upper_mark_eV": -0.3}, "Pd 4d": {"electrons_per_atom": 9.2, "centre_eV": -3.63, "lower_mark_eV": -5.0, "upper_mark_eV": -2.2}, "Ag 4d": {"electrons_per_atom": 9.7, "centre_eV": -5.84, "lower_mark_eV": -6.5, "upper_mark_eV": -4.3}, "In 5s": {"electrons_per_atom": 1.1, "centre_eV": -6.57, "lower_mark_eV": -8.4, "upper_mark_eV": -2.3}, "In 5p": {"electrons_per_atom": 2.6, "centre_eV": -3.12, "lower_mark_eV": -6.4, "upper_mark_eV": -0.7}, "Al 3p": {"electrons_per_atom": 2.6, "centre_eV": -3.14, "lower_mark_eV": -6.3, "upper_mark_eV": -0.6}}, "states_at_the_fermi_level_per_eV_per_atom": 0.36, "mean_states_per_eV_per_atom_in_ranges_from_the_fermi_level": {"−1.5 to 0 eV": 0.53, "−0.3 to 0 eV": 0.47, "0 to 0.3 eV": 0.28, "0 to 1.5 eV": 0.31}, "shares_at_the_fermi_level_percent": {"Hf 5d": 55, "Pd 4d": 12, "Al 3p": 10, "In 5p": 7, "Ag 4d": 5, "In 5s": 1, "the rest": 9}, "states_at_the_fermi_level_per_eV_per_atom_of_its_element": {"Hf 5d": 0.79, "Pd 4d": 0.17, "Ag 4d": 0.078, "In 5s": 0.017, "In 5p": 0.2, "Al 3p": 0.29}}, "ground_state": {"method": "r²SCAN", "program": "our DFT code", "energy_above_hull_meV_per_atom": 73, "magnetic_order": "none"}, "notes_on_the_results": {"notes": ["Within 1.5 eV of the Fermi level the density of states, per eV and atom and averaged over about 0.1 eV, is highest (0.60) at −1.35 eV. Within 1.5 eV of the Fermi level it is lowest (0.20) at +0.40 eV."]}, "run_times": {"this_property": ["Our DFT code, r²SCAN single point with density of states (8 atoms, 384 k-points, 1,960-point k-mesh for the density of states): 25 s on 16 vCPUs (AMD EPYC)."]}}